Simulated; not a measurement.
{"formula": "CaV2O6", "space_group": "C2/m", "property": "the electronic and static permittivities, Born charges and optical vibrations at Γ", "method": {"name": "the dielectric response, starting from the crystal as relaxed in HSE06", "program": "our DFT code", "run_in": "HSE06", "as_run": ["Our DFT code calculated the response to a field and the vibrations at Γ by perturbation theory in HSE06, for the relaxed crystal. The force constants come from a coarser k-mesh than usual, and are corrected by the change that r²SCAN shows between the two."], "by_quantity": ["birefringence: HSE06, of the electrons alone, at long wavelengths; in size", "refractive index: HSE06, of the electrons alone, at long wavelengths"], "in_general": "Perturbation theory gives the electronic permittivity and, except in most magnets, the Born charges. Where it can't take the ground state's functional, another stands in. Harmonic vibrations give the ions' part. Against measurements, r²SCAN's electronic permittivity was typically 5% off (HSE06's 2%), at worst 31% high or 66% low, and the top frequency 3%. Across 120 crystals, r²SCAN's static permittivity was typically 4% off below 20, and 21% above. Our DFT code gives the electrons' response and force constants. A repeat uses VASP. Our own scripts take slopes where runs give only forces or Berry phases, impose symmetry and sum rules, find the modes, and apply Gonze and Lee's formulas."}, "notes": ["Our DFT code calculated the response to a field and the vibrations at Γ by perturbation theory in HSE06, for the relaxed crystal. The force constants come from a coarser k-mesh than usual, and are corrected by the change that r²SCAN shows between the two."], "structure": {"cell": {"a": 10.697, "b": 3.632, "c": 7.14, "beta": 100.89}, "sites": [["Ca", "2a", 0, 0, 0], ["V", "4i", 0.2529, 0, 0.6761], ["O", "4i", 0.1262, 0, 0.7657], ["O", "4i", 0.2374, 0, 0.3969], ["O", "4i", 0.3801, 0, 0.8508]], "relaxed_in": "HSE06", "starting_structure": "a calculated one from the Materials Project"}, "values": {"electronic_permittivity": 3.28, "static_permittivity": 10.0, "refractive_index": 1.811, "birefringence": 0.183, "lowest_optical_vibration_at_Γ_in_cm⁻¹": 81, "highest_vibration_at_Γ_without_the_longitudinal_shift_in_cm⁻¹": 1050, "highest_vibration_at_Γ_with_the_longitudinal_shift_in_cm⁻¹": 1101}, "notes_on_the_results": {"notes": ["Electronic permittivity ε∞, with the ions held: 3.64 along b, and from 2.97 to 3.23 in the plane of a and c, with a mean of 3.28. Well below the gap and above the vibrations, the mean gives a refractive index of 1.811, and the birefringence is 0.183.", "Born charges in e, as means over directions: Ca +2.96 (principal values +2.42, +3.14 and +3.32), V +4.21 (principal values +3.23, +3.79 and +5.60), O1 −1.48 (principal values −3.10, −0.79 and −0.55), O2 −2.28 (principal values −4.55, −1.91 and −0.38), O3 −1.93 (principal values −3.60, −1.47 and −0.70).", "Static permittivity, with the ions free and the cell held: 14.8 along b, and from 6.63 to 8.66 in the plane of a and c, with a mean of 10.0. Of the 6.74 that the ions add to the mean, 1.67 comes from the vibration at 331 cm⁻¹ (kinetic energy 75% O and 18% Ca), 1.37 from that at 202 cm⁻¹ (80% Ca and 16% O) and 1.19 from that at 485 cm⁻¹ (91% O). The lowest vibration that adds 0.1 or more is at 131 cm⁻¹ (95% O), and adds 0.19. The polar vibrations' mean frequency, weighted by what each adds and taken over inverse squares, is 269 cm⁻¹.", "Optical vibrations at Γ, without the longitudinal shift, run from 81 to 1050 cm⁻¹, and number 24. The lowest one's kinetic energy is 79% O and 21% V, and the highest one's 80% O and 20% V. With the field that a long polar wave brings, the highest frequency in any direction is 1101 cm⁻¹, and that vibration's kinetic energy is 73% O and 27% V."]}, "run_times": {"this_calculation": ["Our DFT code, HSE06 DFPT Γ-point phonons with their ground state (9 atoms, 45 k-points): 3.4 min on 16 vCPUs (Intel Xeon).", "Our DFT code, r²SCAN DFPT Γ-point phonons with their ground state, 2 runs (9 atoms): 9 s (45 k-points) and 24 s (80 k-points) on 16 vCPUs (Intel Xeon).", "Our DFT code, HSE06 single point (9 atoms, 24 k-points): 26 s on 16 vCPUs (Intel Xeon).", "Our DFT code, HSE06 DFPT permittivity and Born charges with their ground state (9 atoms, 24 k-points, 24-point k-mesh for the field's response in a reduced basis, 32-point k-mesh for the exact exchange in that response): 20 min on 32 vCPUs (Intel Xeon).", "Together these used 12 vCPU-hours."]}}